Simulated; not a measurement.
{"material": "amorphous Hf₆₅Pb₂₅Si₁₀ oxide", "nominal_atomic_percent": {"Hf": 23.64, "O": 63.64, "Pb": 9.09, "Si": 3.64}, "how_its_cells_were_made": "The learned potential PET-MAD-S 1.6 cooled 6 melts of about 100 atoms (starting temperature 4200 to 4500 K) at 92 to 99 K/ps, with its pressure corrected to DFT's, to 45% of their starting temperature, and then to 300 K in a few ps. VASP, in r²SCAN+rVV10 without spin, then relaxed each glass's atoms and volume at 0 K. Springs kept the hot anions from pairing. So fast a quench leaves more disorder than a real glass has, and the composition may really crystallise or unmix.", "cell": "Number 4 of 6. One cell's values scatter about the glass's.", "atoms_in_the_cell": {"Hf": 23, "O": 63, "Pb": 9, "Si": 4}, "structure": {"method": "A learned potential's quench, last relaxed in r²SCAN+rVV10 by our DFT code.", "cubic_cell_side_angstrom": 11.152, "positions_angstrom": {"Hf": [[3.74, 9.05, 5.17], [5.29, 6.94, 8.11], [5.11, 0.99, 5.57], [2.38, 6.29, 2.83], [2.34, 0.72, 3.88], [2.98, 4.32, 8.47], [8.44, 5.5, 2.04], [5.98, 2.06, 8.99], [7.35, 8.37, 10.84], [6.97, 2.74, 3.67], [6.56, 7.35, 5.23], [9.66, 5.37, 5.42], [5.42, 6.76, 2.29], [2.18, 6.3, 6.31], [10.55, 8.25, 1.28], [3.69, 3.8, 4.6], [0.52, 3.54, 3.45], [2.21, 9.37, 1.37], [0.62, 8.39, 4.65], [6.37, 10.16, 7.84], [10.31, 0.79, 2.26], [11.05, 3.48, 7.43], [7.84, 2.38, 0.76]], "O": [[9.82, 4.91, 3.43], [5.67, 9.33, 0.36], [9.06, 10.66, 3.28], [5.59, 3.24, 5.62], [8.87, 4.13, 0.51], [4.55, 7.46, 6.25], [9.86, 8.15, 3.32], [2.43, 2.76, 3.3], [5.17, 8.2, 3.88], [7.45, 9.86, 9.5], [8.25, 10.45, 7.11], [3.18, 9.91, 10.78], [10.16, 9.48, 5.41], [4.33, 10.85, 4.18], [1.91, 9.99, 4.52], [9.62, 4.89, 7.44], [7.0, 3.48, 7.87], [1.08, 7.92, 2.65], [1.01, 8.32, 0.07], [7.0, 4.02, 2.13], [5.8, 3.33, 10.74], [3.52, 7.72, 1.82], [7.93, 3.92, 5.31], [9.09, 9.06, 0.26], [2.56, 7.39, 4.51], [3.18, 6.6, 8.32], [6.85, 0.89, 4.59], [4.85, 8.8, 9.05], [7.24, 7.11, 1.34], [10.03, 1.85, 7.84], [8.57, 6.96, 5.73], [5.15, 0.14, 9.57], [0.03, 2.64, 1.71], [9.97, 6.38, 0.96], [3.23, 4.26, 10.51], [6.35, 1.41, 1.72], [4.22, 5.34, 3.26], [1.93, 4.94, 4.49], [1.85, 8.39, 6.56], [0.39, 1.32, 3.9], [6.92, 6.16, 3.64], [0.16, 6.62, 5.52], [4.87, 2.4, 3.56], [10.97, 3.57, 5.47], [7.56, 9.04, 4.57], [4.63, 10.31, 6.59], [5.07, 5.76, 0.57], [1.15, 4.98, 2.01], [3.14, 1.72, 5.64], [7.04, 6.99, 9.43], [7.7, 1.72, 9.95], [0.3, 10.27, 1.75], [3.54, 4.69, 6.48], [9.33, 1.0, 0.55], [5.09, 5.12, 9.07], [4.11, 2.54, 8.35], [1.54, 2.8, 8.44], [1.2, 5.16, 7.7], [2.84, 0.08, 2.04], [6.73, 8.28, 7.15], [8.69, 2.11, 2.81], [6.35, 5.67, 6.64], [6.26, 1.0, 7.28]], "Pb": [[8.19, 4.95, 9.31], [4.13, 2.04, 1.39], [9.39, 0.16, 9.59], [9.12, 8.38, 7.43], [0.08, 4.33, 0.18], [2.62, 0.96, 7.94], [2.0, 8.45, 8.96], [9.14, 0.93, 5.89], [6.43, 10.47, 2.81]], "Si": [[4.81, 4.66, 10.62], [9.08, 9.31, 4.15], [4.72, 9.88, 10.3], [6.72, 4.11, 6.42]]}}, "density": {"method": "The volume that VASP's r²SCAN+rVV10 gave after the learned potential's quench.", "known_error": "It was 4% from the measured density (root mean square) in 45 oxide glasses and dense films.", "g_per_cm3": 8.49}, "thermal_conductivity": {"method": "Calculated by the harmonic theory of Allen and Feldman, in r²SCAN+rVV10 without spin, by our plane-wave PAW DFT code. That relaxed the cell's atoms again at its volume, to 0.003 eV/Å, and found its force constants by perturbation theory, at 500 eV and Γ. They were interpolated to 4×4×4 wavevectors, with the long-ranged forces of the Born charges. A mode's diffusivity sums its couplings to the others by the heat flux, and we gave that sum's delta function a Gaussian's standard deviation of 1 meV, which is four spacings of the lower half of the modes. The modes have Bose–Einstein statistics, and the structure is frozen at every temperature. Anharmonicity, the long free paths of sound waves, any electrons' heat and a film's interfaces are left out.", "known_error": "It usually reads low, and it failed its check on films. For about 55 bulk oxide glasses at room temperature, it gave a median 0.8 of the measured value, and 0.65 to 1.1 for eight in ten. About a quarter of those were measured as diffusivities, which we multiplied by our own heat capacities. For 19 oxide and nitride films the median was 0.8 too, but that range was 0.5 to 1.6, and it predicted the changes between one laboratory's films no better than assuming none. In–Zn and In–Ga–Zn oxides read 0.45 to 0.75, and no oxide of Hf or Zr could be checked. Other temperatures are nearly unchecked, and the cold values can be much lower still, as Si₃N₄'s was at 100 K.", "at_300_k_w_per_m_k": 0.592, "along_x_y_and_z_at_300_k_w_per_m_k": [0.604, 0.625, 0.546], "by_temperature_w_per_m_k": {"100 K": 0.297, "150 K": 0.405, "200 K": 0.488, "250 K": 0.548, "300 K": 0.592, "400 K": 0.646, "500 K": 0.676, "600 K": 0.694}}, "dielectric_response": {"method": "Perturbation theory in r²SCAN+rVV10 by our DFT code, on a shifted 2×2×2 mesh, with the ions' part from the harmonic modes at Γ. One soft mode can dominate that part in a cell.", "known_error": "These weren't themselves checked against measurements. In 356 oxide cells both constants were a median 2% above those of a method in VASP, whose static constant erred by about 25% against measured oxides. That one was 1.6 to 1.8 times too high for five of nine films with much La or Zr, and only 0.4 to 0.6 of the four highest measured constants, those of Nb₂O₅, SrTa₂O₆, LaLuO₃ and a bismuth borate.", "electronic_dielectric_constant": 4.28, "static_dielectric_constant": 17.9, "mean_born_charges_e": {"Hf": 4.95, "O": -2.46, "Pb": 3.03, "Si": 3.45}}, "run_times": ["r²SCAN+rVV10 relaxation, perturbation theory with a field and Allen–Feldman sums in our DFT code (99 atoms): 949 s on 16 vCPUs (AMD EPYC)."]}